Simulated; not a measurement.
{"material": "Ni₃B on ZnTe(110)", "family": "metallic compounds on III–V and II–VI semiconductors", "design": {"semiconductor": "ZnTe", "face": "(110)", "contact": "Ni3B"}, "name": "Ni₃B on ZnTe(110)", "semiconductor": "ZnTe", "semiconductor_face": "(110)", "contact": "Ni3B", "contact_structure": "relaxed from COD 8102955", "contact_space_group": "Pnma", "spin": "none, so any magnetic order is left out", "terminating_element": null, "segregated_element": null, "method": "Periodic cells of alternating semiconductor and contact, each with two interfaces and its own orientation of the contact, which takes the strain. The learned potential PET-MAD chose each cell's endings and arrangement. Our DFT code then relaxed all but the semiconductor's middle in r²SCAN (PAW, 480 eV). A barrier joins r²SCAN's Fermi level to the bulk's HSE06 band edges through the electrostatic potential in that middle, with spin–orbit coupling in the valence edge. It and the interface energy are means of the cell's two interfaces. The interface energy is against the bulk semiconductor and the strained contact, whose strain energy is the learned potential's, at the chemical potentials given, which are in the middle of any range that is left free, and against the pure element for any added atoms. That with no reservoir has each cell at the potentials that favour it least, of those that the two crystals allow. A relaxation has settled once its forces are under 0.12 eV/Å and the next step promises under 0.03 eV, or once they are under 0.35 eV/Å and two steps have gained under 0.03 eV.", "check_against_measurements": {"summary": "This method failed its comparison with measurements on such contacts. Against 47 published barriers of cleanly laid contacts on III–V crystals, nearly all pure metals and two on an antimony-covered face, it was 0.30 eV off (root mean square), and 0.19 eV too low on average. The difference between two contacts on one crystal was 0.22 eV off, which is worse than the 0.17 eV of predicting none, though the difference between two semiconductors under one metal did beat that. These compounds, the ordered alloys and interface energies are unchecked. So these values are this method's, and aren't known to be a real contact's.", "properties": {}}, "notes": ["every interface is clean and at 0 K; the search lets the outer 3 to 4 Å of each crystal mix, which for a reactive metal can take up most or all of the contact, as that may be only 11 Å thick", "the search is short and can miss the lowest arrangement, and the barriers have no image lowering or band bending", "the k-mesh is shifted to leave out the zone's centre, so states at a band's very edge aren't sampled; a negative barrier means that the Fermi level lies in the band, and its size is rough", "VASP supplied the band edges' small steps from the k-mesh to the true extrema, and the spin–orbit shift", "the comparison with measurements above has no II–VI crystal; in a separate one, electron barriers on ZnS, ZnTe and CdTe were nearly 0.4 eV too low"], "electron_barrier_eV": 1.22, "hole_barrier_eV": 0.74, "hse06_band_gap_eV": 1.96, "interface_energy_J_per_m2": 1.41, "interface_energy_with_no_reservoir_J_per_m2": 1.44, "values_are": "means over the cells", "cells_without_a_result": 0, "barrier_standard_error_eV": 0.27, "barrier_standard_error_is": "from the difference between a cell's two interfaces", "chemical_potentials_against_the_elements_eV": {"Zn": -0.57, "Te": -0.57, "Ni": -0.16, "B": -0.48}, "cells": [{"contact_face": "(011)", "contact_strains_percent": [3.0, -4.8], "area_angstrom2": 79.3, "formula": "B32Ni97Te39Zn39", "electron_barrier_eV": 1.04, "hole_barrier_eV": 0.92, "interface_energy_J_per_m2": 1.37, "k_mesh": [4, 4, 1], "largest_force_eV_per_angstrom": 0.038, "relaxation_settled": true, "thickest_mixed_layer_angstrom": 0.0, "contact_atoms": 129, "contact_atoms_over_3.6_angstrom_from_the_semiconductors": 85, "structure_from_the_learned_potential": {"lattice_angstrom": [[4.324, 6.115, 0.0], [-8.647, 6.115, 0.0], [-3.321, -0.066, 42.832]], "species": ["Ni", "Ni", "Ni", "Ni", "Ni", "Ni", "Ni", "Ni", "B", "B", "B", "B", "Ni", "Ni", "Ni", "Ni", "Ni", "Ni", "B", "Ni", "B", "B", "B", "Ni", "Ni", "Ni", "Ni", "Ni", "Ni", "Ni", "Ni", "Ni", "Zn", "Zn", "Te", "Zn", "Te", "Te", "Te", "Te", "Zn", "Zn", "Te", "Zn", "Zn", "Te", "Te", "Zn", "Te", "Zn", "Te", "Te", "Te", "Zn", "Zn", "Zn", "Te", "Te", "Te", "Zn", "Zn", "Zn", "Te", "Te", "Te", "Zn", "Zn", "Zn", "Te", "Te", "Te", "Zn", "Zn", "Zn", "Te", "Te", "Te", "Zn", "Zn", "Zn", "Te", "Te", "Te", "Zn", "Zn", "Zn", "Zn", "Zn", "Te", "Zn", "Te", "Te", "Te", "Zn", "Te", "Te", "Zn", "Zn", "Zn", "Zn", "Te", "Zn", "Te", "Te", "Te", "Te", "Te", "Zn", "Zn", "Zn", "Ni", "Ni", "Ni", "Ni", "Ni", "Ni", "Ni", "Ni", "Ni", "B", "B", "B", "B", "Ni", "Ni", "Ni", "Ni", "Ni", "Ni", "Ni", "Ni", "B", "B", "B", "B", "Ni", "Ni", "Ni", "Ni", "Ni", "Ni", "Ni", "Ni", "Ni", "Ni", "Ni", "Ni", "Ni", "Ni", "Ni", "Ni", "B", "B", "B", "B", "Ni", "Ni", "Ni", "Ni", "Ni", "Ni", "Ni", "Ni", "B", "B", "B", "B", "Ni", "Ni", "Ni", "Ni", "Ni", "Ni", "Ni", "Ni", "Ni", "Ni", "Ni", "Ni", "Ni", "Ni", "Ni", "Ni", "B", "B", "B", "B", "Ni", "Ni", "Ni", "Ni", "Ni", "Ni", "Ni", "Ni", "B", "B", "B", "B", "Ni", "Ni", "Ni", "Ni", "Ni", "Ni", "Ni", "Ni"], "cartesian_positions_angstrom": [[1.003, 5.897, -16.179], [-3.079, 4.19, -16.201], [-3.417, 8.934, -16.17], [-7.497, 7.208, -16.088], [-2.643, 6.53, -15.97], [-5.572, 4.015, -15.935], [-1.277, 1.02, -15.852], [1.522, 3.516, -15.816], [-1.747, 2.888, -15.481], [-6.131, 5.859, -15.482], [-0.704, 6.683, -15.453], [-5.153, 9.728, -15.307], [0.755, 8.152, -15.197], [-5.272, 7.729, -15.172], [-0.826, 4.71, -15.084], [-3.567, 11.053, -14.999], [-1.626, 8.24, -14.574], [-4.363, 5.59, -14.518], [-0.046, 0.536, -14.448], [2.752, 5.276, -14.395], [-3.468, 7.41, -14.488], [-4.441, 3.605, -14.353], [0.899, 4.438, -14.165], [-0.201, 2.499, -14.149], [-2.517, 3.695, -13.742], [0.468, 6.307, -13.706], [-6.892, 6.697, -13.692], [-6.46, 9.194, -13.58], [-3.995, 9.057, -13.553], [-2.127, 6.16, -13.507], [-1.8, 10.38, -13.401], [-0.033, 8.662, -12.701], [-4.103, 11.326, -12.51], [-0.611, 4.527, -12.435], [-2.114, 1.635, -12.193], [-3.956, 5.097, -12.205], [-2.25, 8.119, -11.918], [-5.782, 7.734, -11.748], [-0.033, 4.506, -9.811], [-4.331, 10.883, -9.801], [-2.16, 2.91, -9.71], [2.206, 3.147, -9.672], [-4.25, 4.554, -9.636], [-2.21, 9.376, -9.489], [-0.02, 6.068, -7.6], [-6.465, 7.674, -7.56], [-2.154, 7.635, -7.557], [0.025, 0.043, -7.535], [2.14, 7.579, -7.544], [-4.32, 6.15, -7.519], [-4.324, 4.586, -5.405], [-4.324, 10.701, -5.405], [0.0, 4.586, -5.405], [-2.162, 9.172, -5.405], [-6.486, 9.172, -5.405], [-2.162, 3.057, -5.405], [-2.162, 7.643, -3.243], [-6.486, 7.643, -3.243], [-2.162, 1.529, -3.243], [-4.324, 6.115, -3.243], [-8.647, 6.115, -3.243], [0.0, 6.115, -3.243], [-4.324, 4.586, -1.081], [-4.324, 10.701, -1.081], [0.0, 4.586, -1.081], [-2.162, 9.172, -1.081], [-6.486, 9.172, -1.081], [-2.162, 3.057, -1.081], [-2.162, 7.643, 1.081], [-6.486, 7.643, 1.081], [-2.162, 1.529, 1.081], [-4.324, 6.115, 1.081], [-8.647, 6.115, 1.081], [0.0, 6.115, 1.081], [-4.324, 4.586, 3.243], [-4.324, 10.701, 3.243], [0.0, 4.586, 3.243], [-2.162, 9.172, 3.243], [-6.486, 9.172, 3.243], [-2.162, 3.057, 3.243], [-2.162, 7.643, 5.405], [-6.486, 7.643, 5.405], [-2.162, 1.529, 5.405], [-4.324, 6.115, 5.405], [-8.647, 6.115, 5.405], [0.0, 6.115, 5.405], [-2.159, 3.069, 7.524], [2.167, 3.082, 7.536], [-4.333, 4.577, 7.555], [-2.162, 9.159, 7.556], [-4.306, 10.71, 7.596], [-0.005, 4.598, 7.603], [2.174, 7.595, 9.636], [-4.374, 6.158, 9.662], [-6.485, 7.702, 9.718], [-2.176, 7.603, 9.724], [-8.603, 6.126, 9.768], [0.004, 6.101, 9.798], [-2.108, 3.157, 11.604], [-2.215, 9.229, 11.764], [-4.332, 4.563, 11.781], [2.203, 3.144, 11.835], [-4.284, 10.828, 12.04], [0.019, 4.598, 12.054], [2.001, 7.76, 13.798], [-5.792, 7.831, 14.015], [-2.216, 7.512, 14.115], [-4.84, 4.924, 14.348], [-4.041, 11.477, 14.735], [-0.33, 4.442, 14.816], [-0.074, 8.649, 14.866], [-2.373, 9.667, 15.558], [-2.729, 5.352, 15.636], [1.805, 6.525, 15.851], [-2.009, 2.946, 15.912], [-6.296, 6.025, 15.902], [-4.922, 9.481, 15.912], [1.53, 2.219, 15.946], [-0.652, 6.546, 16.027], [-4.399, 6.11, 16.511], [3.137, 5.163, 16.564], [-1.112, 8.403, 16.578], [-0.19, 2.977, 16.639], [-2.981, 7.582, 16.636], [-0.305, 0.954, 16.673], [-4.558, 4.152, 16.699], [1.287, 4.438, 16.756], [-3.646, 11.041, 17.262], [-1.045, 4.629, 17.362], [0.633, 8.078, 17.412], [-5.268, 7.612, 17.442], [-7.156, 6.851, 17.638], [0.47, 6.07, 17.696], [-3.852, 9.088, 17.694], [-2.826, 3.814, 17.732], [-3.36, 5.704, 18.135], [-1.917, 9.232, 18.14], [2.408, 6.136, 18.154], [0.941, 2.569, 18.207], [-1.494, 2.442, 18.403], [-5.56, 9.892, 18.393], [-5.857, 5.491, 18.426], [-1.246, 6.862, 18.457], [0.538, 4.818, 19.328], [-3.75, 7.892, 19.344], [-8.326, 6.5, 19.286], [-4.024, 3.482, 19.338], [0.901, 7.22, 19.675], [-3.445, 10.29, 19.655], [-1.875, 4.588, 19.667], [-6.178, 7.63, 19.699], [-1.428, 1.159, 20.0], [-5.784, 4.23, 20.034], [1.856, 3.422, 20.006], [-2.47, 6.475, 20.037], [2.772, 5.293, 20.377], [-1.544, 8.361, 20.393], [0.031, 2.638, 20.406], [-4.321, 5.733, 20.378], [-0.729, 6.183, 21.056], [-5.069, 9.249, 21.054], [-2.284, 2.696, 21.043], [-6.634, 5.765, 21.062], [-0.82, 4.202, 21.387], [-5.161, 7.268, 21.43], [0.202, 8.07, 21.401], [-4.142, 11.112, 21.412], [1.146, 4.267, 21.771], [-3.184, 7.325, 21.774], [-0.407, 0.76, 21.765], [-4.71, 3.834, 21.767], [1.482, 6.658, 22.094], [-2.841, 9.716, 22.083], [-2.572, 4.944, 22.082], [-6.919, 8.01, 22.132], [-0.751, 2.937, 22.967], [-5.079, 6.001, 22.997], [-5.348, 10.768, 23.01], [-1.004, 7.708, 22.98], [-0.41, 5.32, 23.334], [-4.74, 8.4, 23.309], [-3.186, 2.703, 23.316], [-7.532, 5.778, 23.313], [1.555, 5.414, 23.679], [-2.772, 8.449, 23.662], [0.51, 1.537, 23.725], [-3.775, 4.582, 23.663], [1.417, 3.443, 24.067], [-2.839, 6.455, 24.014], [2.995, 6.913, 24.038], [-1.304, 9.962, 24.012], [-2.036, 4.281, 24.722], [-6.379, 7.386, 24.678], [0.692, 6.933, 24.724], [-3.614, 10.001, 24.688], [-2.207, 2.3, 25.115], [-6.459, 5.395, 25.031], [-1.126, 6.176, 25.07], [-5.471, 9.26, 25.069], [-0.247, 2.428, 25.424], [-4.443, 5.42, 25.394], [2.54, 5.042, 25.447], [-1.732, 8.081, 25.375], [0.137, 4.79, 25.878], [-4.151, 7.836, 25.725], [-3.934, 3.098, 25.742], [-8.24, 6.155, 25.726]]}, "structure_relaxed_in_r2scan": {"lattice_angstrom": [[4.324, 6.115, 0.0], [-8.647, 6.115, 0.0], [-3.301, -0.045, 42.826]], "species": ["Ni", "Ni", "Ni", "Ni", "Ni", "Ni", "Ni", "Ni", "B", "B", "B", "B", "Ni", "Ni", "Ni", "Ni", "Ni", "Ni", "B", "Ni", "B", "B", "B", "Ni", "Ni", "Ni", "Ni", "Ni", "Ni", "Ni", "Ni", "Ni", "Zn", "Zn", "Te", "Zn", "Te", "Te", "Te", "Te", "Zn", "Zn", "Te", "Zn", "Zn", "Te", "Te", "Zn", "Te", "Zn", "Te", "Te", "Te", "Zn", "Zn", "Zn", "Te", "Te", "Te", "Zn", "Zn", "Zn", "Te", "Te", "Te", "Zn", "Zn", "Zn", "Te", "Te", "Te", "Zn", "Zn", "Zn", "Te", "Te", "Te", "Zn", "Zn", "Zn", "Te", "Te", "Te", "Zn", "Zn", "Zn", "Zn", "Zn", "Te", "Zn", "Te", "Te", "Te", "Zn", "Te", "Te", "Zn", "Zn", "Zn", "Zn", "Te", "Zn", "Te", "Te", "Te", "Te", "Te", "Zn", "Zn", "Zn", "Ni", "Ni", "Ni", "Ni", "Ni", "Ni", "Ni", "Ni", "Ni", "B", "B", "B", "B", "Ni", "Ni", "Ni", "Ni", "Ni", "Ni", "Ni", "Ni", "B", "B", "B", "B", "Ni", "Ni", "Ni", "Ni", "Ni", "Ni", "Ni", "Ni", "Ni", "Ni", "Ni", "Ni", "Ni", "Ni", "Ni", "Ni", "B", "B", "B", "B", "Ni", "Ni", "Ni", "Ni", "Ni", "Ni", "Ni", "Ni", "B", "B", "B", "B", "Ni", "Ni", "Ni", "Ni", "Ni", "Ni", "Ni", "Ni", "Ni", "Ni", "Ni", "Ni", "Ni", "Ni", "Ni", "Ni", "B", "B", "B", "B", "Ni", "Ni", "Ni", "Ni", "Ni", "Ni", "Ni", "Ni", "B", "B", "B", "B", "Ni", "Ni", "Ni", "Ni", "Ni", "Ni", "Ni", "Ni"], "cartesian_positions_angstrom": [[1.008, 5.892, -16.164], [-3.073, 4.193, -16.204], [-3.417, 8.928, -16.189], [-7.5, 7.211, -16.094], [-2.645, 6.527, -15.967], [-5.58, 4.021, -15.929], [-1.282, 1.022, -15.842], [1.518, 3.5, -15.828], [-1.743, 2.885, -15.456], [-6.134, 5.864, -15.456], [-0.708, 6.678, -15.424], [-5.151, 9.72, -15.299], [0.746, 8.165, -15.204], [-5.266, 7.726, -15.173], [-0.809, 4.701, -15.088], [-3.569, 11.053, -15.01], [-1.645, 8.244, -14.583], [-4.355, 5.584, -14.521], [-0.05, 0.535, -14.44], [2.765, 5.261, -14.388], [-3.476, 7.4, -14.472], [-4.44, 3.61, -14.349], [0.914, 4.43, -14.165], [-0.168, 2.498, -14.146], [-2.513, 3.694, -13.736], [0.502, 6.311, -13.711], [-6.901, 6.708, -13.681], [-6.44, 9.185, -13.589], [-3.984, 9.062, -13.557], [-2.114, 6.158, -13.52], [-1.795, 10.39, -13.417], [-0.032, 8.615, -12.744], [-4.107, 11.303, -12.51], [-0.597, 4.536, -12.438], [-2.11, 1.653, -12.164], [-3.958, 5.068, -12.197], [-2.241, 8.123, -11.913], [-5.786, 7.741, -11.746], [-0.047, 4.505, -9.819], [-4.345, 10.891, -9.803], [-2.172, 2.909, -9.714], [2.195, 3.153, -9.687], [-4.257, 4.56, -9.621], [-2.22, 9.39, -9.498], [-0.028, 6.068, -7.619], [-6.466, 7.681, -7.557], [-2.157, 7.646, -7.548], [0.026, 0.044, -7.547], [2.139, 7.578, -7.533], [-4.319, 6.154, -7.532], [-4.324, 4.586, -5.405], [-4.324, 10.701, -5.405], [0.0, 4.586, -5.405], [-2.162, 9.172, -5.405], [-6.486, 9.172, -5.405], [-2.162, 3.057, -5.405], [-2.162, 7.643, -3.243], [-6.486, 7.643, -3.243], [-2.162, 1.529, -3.243], [-4.324, 6.115, -3.243], [-8.647, 6.115, -3.243], [0.0, 6.115, -3.243], [-4.324, 4.586, -1.081], [-4.324, 10.701, -1.081], [0.0, 4.586, -1.081], [-2.162, 9.172, -1.081], [-6.486, 9.172, -1.081], [-2.162, 3.057, -1.081], [-2.162, 7.643, 1.081], [-6.486, 7.643, 1.081], [-2.162, 1.529, 1.081], [-4.324, 6.115, 1.081], [-8.647, 6.115, 1.081], [0.0, 6.115, 1.081], [-4.324, 4.586, 3.243], [-4.324, 10.701, 3.243], [0.0, 4.586, 3.243], [-2.162, 9.172, 3.243], [-6.486, 9.172, 3.243], [-2.162, 3.057, 3.243], [-2.162, 7.643, 5.405], [-6.486, 7.643, 5.405], [-2.162, 1.529, 5.405], [-4.324, 6.115, 5.405], [-8.647, 6.115, 5.405], [0.0, 6.115, 5.405], [-2.163, 3.069, 7.534], [2.156, 3.087, 7.544], [-4.336, 4.581, 7.552], [-2.166, 9.16, 7.565], [-4.311, 10.71, 7.594], [-0.014, 4.604, 7.6], [2.168, 7.594, 9.639], [-4.388, 6.155, 9.674], [-6.494, 7.706, 9.714], [-2.186, 7.602, 9.716], [-8.608, 6.121, 9.781], [-0.004, 6.099, 9.818], [-2.128, 3.18, 11.597], [-2.246, 9.237, 11.758], [-4.36, 4.561, 11.765], [2.17, 3.129, 11.859], [-4.317, 10.832, 12.045], [0.004, 4.596, 12.056], [1.938, 7.769, 13.774], [-5.778, 7.817, 14.015], [-2.215, 7.533, 14.14], [-4.847, 4.896, 14.347], [-4.005, 11.448, 14.73], [-0.344, 4.451, 14.813], [-0.08, 8.656, 14.912], [-2.385, 9.652, 15.61], [-2.736, 5.305, 15.685], [1.793, 6.535, 15.847], [-1.985, 2.899, 15.904], [-6.288, 6.013, 15.907], [-4.943, 9.478, 15.913], [1.555, 2.208, 15.955], [-0.676, 6.523, 16.048], [-4.401, 6.107, 16.529], [3.134, 5.175, 16.54], [-1.115, 8.384, 16.616], [-0.175, 2.973, 16.621], [-2.98, 7.561, 16.655], [-0.302, 0.955, 16.638], [-4.584, 4.15, 16.731], [1.294, 4.433, 16.725], [-3.672, 11.052, 17.282], [-1.019, 4.603, 17.387], [0.646, 8.067, 17.403], [-5.278, 7.602, 17.453], [-7.158, 6.84, 17.63], [0.469, 6.061, 17.689], [-3.865, 9.084, 17.668], [-2.82, 3.809, 17.68], [-3.353, 5.693, 18.151], [-1.943, 9.234, 18.152], [2.409, 6.135, 18.152], [0.936, 2.565, 18.209], [-1.494, 2.429, 18.413], [-5.574, 9.889, 18.388], [-5.861, 5.482, 18.442], [-1.246, 6.872, 18.46], [0.534, 4.822, 19.338], [-3.763, 7.905, 19.348], [-8.321, 6.495, 19.297], [-4.012, 3.475, 19.319], [0.911, 7.216, 19.671], [-3.449, 10.287, 19.671], [-1.877, 4.592, 19.675], [-6.184, 7.639, 19.705], [-1.428, 1.156, 20.012], [-5.779, 4.226, 20.044], [1.858, 3.425, 20.011], [-2.474, 6.477, 20.037], [2.786, 5.289, 20.37], [-1.541, 8.366, 20.395], [0.034, 2.644, 20.409], [-4.318, 5.735, 20.379], [-0.734, 6.192, 21.055], [-5.074, 9.253, 21.07], [-2.283, 2.7, 21.04], [-6.628, 5.763, 21.061], [-0.816, 4.211, 21.38], [-5.159, 7.27, 21.422], [0.209, 8.066, 21.395], [-4.134, 11.114, 21.411], [1.149, 4.27, 21.775], [-3.185, 7.327, 21.77], [-0.401, 0.76, 21.765], [-4.703, 3.829, 21.766], [1.493, 6.655, 22.082], [-2.827, 9.718, 22.084], [-2.575, 4.953, 22.084], [-6.918, 8.017, 22.133], [-0.752, 2.951, 22.967], [-5.079, 6.006, 22.991], [-5.334, 10.768, 23.016], [-0.994, 7.708, 22.979], [-0.401, 5.331, 23.332], [-4.721, 8.402, 23.312], [-3.179, 2.709, 23.317], [-7.526, 5.789, 23.312], [1.564, 5.419, 23.678], [-2.756, 8.458, 23.666], [0.514, 1.546, 23.722], [-3.772, 4.587, 23.669], [1.433, 3.448, 24.064], [-2.834, 6.468, 24.013], [2.996, 6.929, 24.027], [-1.301, 9.974, 24.01], [-2.036, 4.298, 24.72], [-6.37, 7.39, 24.67], [0.702, 6.936, 24.73], [-3.599, 10.006, 24.69], [-2.197, 2.317, 25.105], [-6.451, 5.409, 25.019], [-1.121, 6.186, 25.058], [-5.452, 9.279, 25.049], [-0.24, 2.44, 25.414], [-4.439, 5.439, 25.387], [2.556, 5.056, 25.435], [-1.717, 8.086, 25.372], [0.156, 4.797, 25.865], [-4.138, 7.844, 25.73], [-3.936, 3.115, 25.728], [-8.24, 6.177, 25.726]]}}, {"contact_face": "(100)", "contact_strains_percent": [-0.4, -6.8], "area_angstrom2": 52.9, "formula": "B16Ni50Te26Zn26", "electron_barrier_eV": 1.41, "hole_barrier_eV": 0.55, "interface_energy_J_per_m2": 1.45, "rough_electron_barriers_at_the_semiconductors_upper_and_lower_faces_from_the_field_in_its_middle_eV": [0.88, 1.94], "k_mesh": [4, 4, 1], "largest_force_eV_per_angstrom": 0.035, "relaxation_settled": true, "thickest_mixed_layer_angstrom": 1.2, "contact_atoms": 66, "contact_atoms_over_3.6_angstrom_from_the_semiconductors": 32, "structure_from_the_learned_potential": {"lattice_angstrom": [[4.324, 6.115, 0.0], [-4.324, 6.115, 0.0], [1.221, 3.155, 38.747]], "species": ["Ni", "Ni", "Ni", "Ni", "B", "B", "Ni", "Ni", "Ni", "Ni", "Ni", "Ni", "Ni", "Ni", "B", "B", "Ni", "Zn", "Zn", "Zn", "Ni", "Ni", "Te", "Te", "Te", "Te", "Zn", "Te", "Zn", "Zn", "Te", "Zn", "Te", "Te", "Zn", "Te", "Te", "Zn", "Zn", "Te", "Te", "Zn", "Zn", "Te", "Te", "Zn", "Zn", "Te", "Te", "Zn", "Zn", "Te", "Te", "Zn", "Zn", "Te", "Te", "Zn", "Zn", "Te", "Te", "Zn", "Zn", "Zn", "Zn", "Te", "Te", "Te", "Te", "Ni", "Ni", "Zn", "Zn", "Ni", "B", "Ni", "Ni", "B", "Ni", "Ni", "Ni", "Ni", "Ni", "Ni", "B", "B", "Ni", "Ni", "Ni", "Ni", "B", "B", "Ni", "Ni", "Ni", "Ni", "Ni", "Ni", "Ni", "Ni", "B", "B", "Ni", "Ni", "Ni", "Ni", "B", "B", "Ni", "Ni", "Ni", "Ni", "Ni", "Ni", "Ni", "Ni", "B", "B"], "cartesian_positions_angstrom": [[-1.334, 4.662, -17.809], [-1.181, 10.794, -17.723], [-0.285, 1.52, -17.492], [-0.226, 7.68, -17.44], [-3.374, 4.666, -17.046], [1.161, 4.656, -16.968], [-2.245, 8.862, -16.736], [1.996, 6.522, -16.654], [2.005, 8.894, -16.678], [-2.35, 6.509, -16.682], [-0.118, 3.438, -15.961], [-0.186, 5.866, -15.743], [-0.123, 9.561, -15.757], [-0.177, 12.007, -15.694], [-1.04, 1.592, -15.639], [-1.054, 7.687, -15.604], [1.996, 4.577, -15.075], [-2.292, 4.672, -15.042], [1.022, 7.635, -14.596], [-3.299, 7.739, -14.632], [-1.306, 2.611, -13.989], [-1.201, 8.548, -13.836], [0.062, 4.615, -13.557], [-0.357, 10.849, -13.491], [-2.315, 7.556, -11.854], [2.329, 7.606, -11.876], [0.009, 6.458, -11.51], [-0.007, 10.783, -9.835], [-2.227, 3.142, -9.733], [-2.094, 9.241, -9.713], [0.012, 4.605, -9.638], [-0.004, 12.176, -7.622], [-2.182, 7.648, -7.571], [2.183, 7.659, -7.581], [0.004, 6.173, -7.514], [0.0, 10.701, -5.405], [0.0, 4.586, -5.405], [2.162, 3.057, -5.405], [-2.162, 3.057, -5.405], [-2.162, 7.643, -3.243], [2.162, 7.643, -3.243], [-4.324, 6.115, -3.243], [0.0, 6.115, -3.243], [0.0, 10.701, -1.081], [0.0, 4.586, -1.081], [-2.162, 9.172, -1.081], [-2.162, 3.057, -1.081], [-2.162, 7.643, 1.081], [2.162, 7.643, 1.081], [-4.324, 6.115, 1.081], [0.0, 6.115, 1.081], [0.0, 10.701, 3.243], [0.0, 4.586, 3.243], [-2.162, 9.172, 3.243], [-2.162, 3.057, 3.243], [-2.162, 7.643, 5.405], [2.162, 7.643, 5.405], [-4.324, 6.115, 5.405], [0.0, 6.115, 5.405], [-0.006, 10.647, 7.511], [0.007, 4.565, 7.52], [-2.148, 3.05, 7.587], [-2.175, 9.134, 7.61], [0.051, 6.285, 9.489], [4.283, 6.179, 9.515], [2.195, 7.712, 9.856], [-2.175, 7.637, 9.883], [-0.303, 10.522, 11.579], [0.01, 4.583, 11.56], [-0.71, 8.054, 12.191], [1.91, 7.266, 12.419], [-3.1, 7.857, 12.743], [-2.378, 4.8, 13.041], [2.017, 4.676, 13.085], [-0.964, 1.695, 13.618], [4.138, 6.003, 13.657], [-0.186, 6.002, 13.627], [0.539, 7.835, 13.691], [-0.191, 3.508, 13.806], [-0.189, 9.674, 13.974], [2.002, 8.969, 14.669], [-2.279, 6.602, 14.682], [2.005, 6.616, 14.714], [-2.371, 8.98, 14.774], [2.848, 4.768, 14.996], [-1.284, 4.778, 15.041], [-0.075, 1.646, 15.42], [-0.091, 7.738, 15.524], [0.832, 4.765, 15.721], [0.974, 10.894, 15.776], [-2.003, 7.777, 16.324], [2.365, 7.784, 16.358], [-1.065, 9.693, 16.606], [-1.099, 3.542, 16.64], [3.224, 5.911, 16.635], [-1.14, 5.897, 16.698], [-3.279, 6.632, 17.448], [1.056, 6.61, 17.399], [1.079, 2.867, 17.388], [1.061, 8.968, 17.381], [0.176, 10.87, 17.727], [0.206, 4.731, 17.71], [-1.18, 7.812, 18.207], [3.071, 7.778, 18.26], [2.112, 4.754, 18.524], [-2.254, 4.716, 18.558], [0.664, 1.693, 19.044], [0.73, 7.799, 19.03], [-0.189, 12.04, 19.4], [-0.183, 5.904, 19.34], [-0.151, 9.694, 19.348], [-0.186, 3.552, 19.321], [-2.333, 6.614, 20.104], [1.94, 6.616, 20.189], [-2.314, 8.97, 20.065], [1.991, 8.954, 20.164], [2.842, 4.731, 20.428], [-1.439, 4.726, 20.451]]}, "structure_relaxed_in_r2scan": {"lattice_angstrom": [[4.324, 6.115, 0.0], [-4.324, 6.115, 0.0], [1.225, 3.145, 38.719]], "species": ["Ni", "Ni", "Ni", "Ni", "B", "B", "Ni", "Ni", "Ni", "Ni", "Ni", "Ni", "Ni", "Ni", "B", "B", "Ni", "Zn", "Zn", "Zn", "Ni", "Ni", "Te", "Te", "Te", "Te", "Zn", "Te", "Zn", "Zn", "Te", "Zn", "Te", "Te", "Zn", "Te", "Te", "Zn", "Zn", "Te", "Te", "Zn", "Zn", "Te", "Te", "Zn", "Zn", "Te", "Te", "Zn", "Zn", "Te", "Te", "Zn", "Zn", "Te", "Te", "Zn", "Zn", "Te", "Te", "Zn", "Zn", "Zn", "Zn", "Te", "Te", "Te", "Te", "Ni", "Ni", "Zn", "Zn", "Ni", "B", "Ni", "Ni", "B", "Ni", "Ni", "Ni", "Ni", "Ni", "Ni", "B", "B", "Ni", "Ni", "Ni", "Ni", "B", "B", "Ni", "Ni", "Ni", "Ni", "Ni", "Ni", "Ni", "Ni", "B", "B", "Ni", "Ni", "Ni", "Ni", "B", "B", "Ni", "Ni", "Ni", "Ni", "Ni", "Ni", "Ni", "Ni", "B", "B"], "cartesian_positions_angstrom": [[-1.322, 4.674, -17.787], [-1.196, 10.81, -17.718], [-0.274, 1.53, -17.492], [-0.228, 7.684, -17.453], [-3.387, 4.68, -17.038], [1.14, 4.667, -16.949], [-2.235, 8.877, -16.713], [1.99, 6.539, -16.652], [2.015, 8.893, -16.675], [-2.343, 6.524, -16.678], [-0.11, 3.429, -15.928], [-0.179, 5.865, -15.746], [-0.107, 9.556, -15.758], [-0.177, 12.006, -15.718], [-1.029, 1.593, -15.633], [-1.027, 7.694, -15.61], [1.998, 4.618, -15.088], [-2.278, 4.674, -15.051], [1.009, 7.614, -14.578], [-3.314, 7.71, -14.63], [-1.339, 2.595, -13.982], [-1.233, 8.533, -13.859], [0.064, 4.604, -13.55], [-0.332, 10.827, -13.513], [-2.302, 7.554, -11.833], [2.32, 7.595, -11.856], [0.003, 6.487, -11.454], [-0.007, 10.795, -9.836], [-2.246, 3.144, -9.73], [-2.076, 9.241, -9.709], [0.012, 4.588, -9.637], [-0.006, 12.175, -7.622], [-2.181, 7.648, -7.57], [2.181, 7.661, -7.579], [0.005, 6.17, -7.521], [0.0, 10.701, -5.405], [0.0, 4.586, -5.405], [2.162, 3.057, -5.405], [-2.162, 3.057, -5.405], [-2.162, 7.643, -3.243], [2.162, 7.643, -3.243], [-4.324, 6.115, -3.243], [0.0, 6.115, -3.243], [0.0, 10.701, -1.081], [0.0, 4.586, -1.081], [-2.162, 9.172, -1.081], [-2.162, 3.057, -1.081], [-2.162, 7.643, 1.081], [2.162, 7.643, 1.081], [-4.324, 6.115, 1.081], [0.0, 6.115, 1.081], [0.0, 10.701, 3.243], [0.0, 4.586, 3.243], [-2.162, 9.172, 3.243], [-2.162, 3.057, 3.243], [-2.162, 7.643, 5.405], [2.162, 7.643, 5.405], [-4.324, 6.115, 5.405], [0.0, 6.115, 5.405], [0.005, 10.654, 7.517], [0.012, 4.565, 7.525], [-2.145, 3.044, 7.584], [-2.164, 9.135, 7.617], [0.049, 6.304, 9.475], [4.287, 6.21, 9.504], [2.192, 7.72, 9.851], [-2.167, 7.649, 9.89], [-0.336, 10.547, 11.591], [-0.017, 4.584, 11.563], [-0.771, 8.053, 12.21], [1.911, 7.228, 12.424], [-3.133, 7.854, 12.751], [-2.398, 4.787, 13.051], [1.998, 4.684, 13.107], [-0.984, 1.701, 13.617], [4.126, 6.008, 13.678], [-0.197, 5.993, 13.639], [0.532, 7.833, 13.664], [-0.198, 3.511, 13.825], [-0.2, 9.666, 13.95], [1.989, 8.953, 14.655], [-2.287, 6.602, 14.698], [1.981, 6.612, 14.709], [-2.358, 8.976, 14.771], [2.875, 4.767, 14.985], [-1.276, 4.78, 15.039], [-0.071, 1.654, 15.437], [-0.08, 7.733, 15.527], [0.848, 4.754, 15.731], [0.964, 10.885, 15.764], [-1.994, 7.784, 16.322], [2.362, 7.784, 16.35], [-1.068, 9.69, 16.606], [-1.111, 3.547, 16.621], [3.22, 5.905, 16.617], [-1.139, 5.897, 16.693], [-3.276, 6.628, 17.425], [1.057, 6.606, 17.396], [1.076, 2.86, 17.378], [1.057, 8.962, 17.386], [0.177, 10.866, 17.714], [0.194, 4.725, 17.704], [-1.18, 7.813, 18.208], [3.082, 7.775, 18.252], [2.114, 4.756, 18.518], [-2.242, 4.714, 18.536], [0.684, 1.688, 19.029], [0.74, 7.791, 19.022], [-0.175, 12.04, 19.38], [-0.172, 5.905, 19.335], [-0.147, 9.694, 19.342], [-0.177, 3.553, 19.314], [-2.326, 6.611, 20.11], [1.954, 6.614, 20.188], [-2.302, 8.967, 20.054], [1.999, 8.948, 20.147], [2.862, 4.741, 20.419], [-1.431, 4.724, 20.425]]}}], "notes_on_the_results": {"notes": ["the calculated gap is 0.2 to 0.4 eV narrower than the measured one"]}, "run_times": ["structure search with the learned potential PET-MAD, 4 runs (118 to 211 atoms): 935 to 1,144 s each on 16 vCPUs (AMD EPYC, Intel Xeon).", "r²SCAN relaxation in our DFT code, 2 runs (118 to 207 atoms): 88 to 348 s each on 16 vCPUs (AMD EPYC).", "r²SCAN single point in our DFT code (207 atoms): 2,372 s on 60 vCPUs (Intel Xeon).", "r²SCAN single point in our DFT code (118 atoms): 151 s on 16 vCPUs (AMD EPYC)."]}